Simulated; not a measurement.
{"formula": "C10H12CuN6S2", "space_group": "P2_1/c", "property": "band gap", "method": {"name": "HSE06, without phonons or spin–orbit coupling", "program": "dft", "known_error": "In our tests on 44 magnetic insulators of 3d metals, HSE06 missed the measured gap, mostly an edge of absorption, by 0.7 eV on average, and was usually too wide."}, "notes": ["The least direct gap is taken within one spin.", "Excitations within a partly filled d shell can absorb light far below this gap.", "Coordinates of k are in the reciprocal axes of the conventional cell.", "The remaining notes are on the crystal's structure and ground state.", "r²SCAN+rVV10 can choose the wrong magnetic order, or give one to a crystal that really has none."], "caution": "The crystal's structure or ground state is in some doubt; see the notes after the results.", "structure": {"cell": {"a": 5.56, "b": 14.241, "c": 8.328, "beta": 93.41}, "sites": [["Cu", "2a", 0, 0, 0], ["C", "4e", 0.0975, 0.1045, 0.3066], ["C", "4e", 0.1234, 0.1856, 0.5723], ["C", "4e", 0.2189, 0.589, 0.0504], ["C", "4e", 0.2571, 0.5419, 0.1925], ["C", "4e", 0.4442, 0.1182, 0.9392], ["N", "4e", 0.0063, 0.128, 0.4468], ["N", "4e", 0.0577, 0.5518, 0.2811], ["N", "4e", 0.2762, 0.0808, 0.9903], ["H", "4e", 0.0229, 0.2508, 0.5832], ["H", "4e", 0.1299, 0.1475, 0.6859], ["H", "4e", 0.273, 0.1263, 0.2724], ["H", "4e", 0.3056, 0.2016, 0.5398], ["H", "4e", 0.3274, 0.5989, 0.9487], ["H", "4e", 0.413, 0.5029, 0.2367], ["S", "4e", 0.3268, 0.6693, 0.6327]], "relaxed_in": "r²SCAN+rVV10", "starting_structure": "a measured one from the Crystallography Open Database"}, "values": {"band_gap_eV": 3.37, "gap_type": "indirect", "valence_top_at": "zone-boundary point k = (0.5, 0, 0)", "conduction_bottom_at": "zone-boundary point k = (0, 0, 0.5)", "least_direct_gap_eV": 3.41, "least_direct_gap_at": "zone-boundary point k = (0.5, 0, 0)", "sizes_of_the_largest_moments_within_atomic_spheres_μB": {"Cu": 0.74}}, "ground_state": {"method": "r²SCAN+rVV10", "program": "dft", "energy_above_hull_meV_per_atom": 213, "band_gap_eV": 1.55, "magnetic_order": "ferromagnetic", "kind_of_order_is_decided_in_this_method": false}, "notes_on_the_results": {"notes": ["Both edges belong to the minority spin.", "The remaining notes are on the crystal's structure and ground state.", "Its volume ends 9% smaller than in the measured structure from which it began. The calculation leaves out thermal and zero-point expansion.", "The magnetic order is undecided, since the lowest states are too close to rank with confidence."]}, "run_times": {"this_property": ["HSE06 single point with band energies (62 atoms, 12 k-points, bands at 6 k-points, spin-polarised): 89 s on 32 vCPUs (Intel Xeon)."]}}